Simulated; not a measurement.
{"series": "A free film of α-PbO₂-type (Pbcn) TiO2 with (100) faces, 6 layers of cations thick, at its crystal's own lattice, with both faces ended alike", "what_changes": "the ending", "about": "These values are gathered from the members' own records, and the series may have further members that aren't given here. A pair of members is compared in the methods that have both. The methods disagree on it if two put it in opposite orders, each by more than any stated margin, and it's otherwise too close to tell if one is within that margin. Signs are counted likewise. A percentage is null where the mean size is within the margin. Agreement between methods doesn't show that they're right.", "quantities": [{"quantity": "the film's gap, in eV", "methods_and_checks": [{"for": ["bare"], "about": "Single points, in VASP unless another code is named, on r²SCAN+rVV10 structures that the learned potential PET-MAD searched, at 0 K with static nuclei. One-shot HSE06 is HSE06's energy and levels on r²SCAN+rVV10's orbitals, without self-consistency. The crystals' ionisation energies in HSE06, one-shot or self-consistent, against 9 from photoemission on oxides and GaN: 7% off on average (our mark is 10%), and 3 are too large in size; the changes between them are 71% off (mark 50%), and 24 of 27 go the right way. This missed our marks. A search with twice the effort, from another seed, found a lower form, by over 0.02 J/m², in 0 of 40 bare films that keep their phase. The largest gain was 0.00 J/m², or 0% of their mean surface energy. The records give the forms so found, but a film with no such start may have missed as much. One-shot gaps are wider than self-consistent ones by 10% in TiO2, 32% in CeO2, and within 5% of them in our other compounds that had both."}, {"for": ["1 × (H2O taken up) on each face", "3 × (H2O taken up) on each face", "1 × (HF taken up) on each face"], "about": "Single points, in VASP unless another code is named, on r²SCAN+rVV10 structures that the learned potential PET-MAD searched, at 0 K with static nuclei. One-shot HSE06 is HSE06's energy and levels on r²SCAN+rVV10's orbitals, without self-consistency. The crystals' ionisation energies in HSE06, one-shot or self-consistent, against 9 from photoemission on oxides and GaN: 7% off on average (our mark is 10%), and 3 are too large in size; the changes between them are 71% off (mark 50%), and 24 of 27 go the right way. This missed our marks. A search with twice the effort, from another seed, found a lower form, by over 0.02 J/m², in 3 of 34 films with an ending or moved ions that keep their phase. The largest gain was 0.09 J/m², or 8% of their mean surface energy. The records give the forms so found, but a film with no such start may have missed as much. With hydrogen on the faces, the levels depend on which of several nearly tied arrangements is lowest. In 33 of our first 94 watered films with several forms, those within 0.1 eV of each other differed by over 0.5 eV in the vacuum's step, and by up to 1.9 eV, or 30% of an ionisation energy. One-shot gaps are wider than self-consistent ones by 10% in TiO2, 32% in CeO2, and within 5% of them in our other compounds that had both."}], "members": [{"member": "bare", "r²SCAN+rVV10": 2.98, "one-shot HSE06": 4.56}, {"member": "1 × (H2O taken up) on each face", "note": "It was cut through a plane of cations, which left at least one face grooved or stepped, with its outer plane only partly filled. Its layers here are equal groups of cations in order of their heights as cut, and one may span two planes. It lies on another cut of the crystal than the one that breaks the fewest bonds, on which it ended higher or left its phase. Like films may lie on either cut, and a difference between them can be mainly due to that. The bare film that its change counts from lies on another cut of the crystal, so that change includes rearranging the film from one cut to the other.", "r²SCAN+rVV10": 3.21, "one-shot HSE06": 4.79}, {"member": "3 × (H2O taken up) on each face", "note": "It was cut through a plane of cations, which left at least one face grooved or stepped, with its outer plane only partly filled. Its layers here are equal groups of cations in order of their heights as cut, and one may span two planes. It lies on another cut of the crystal than the one that breaks the fewest bonds, on which it ended higher or left its phase. Like films may lie on either cut, and a difference between them can be mainly due to that. The bare film that its change counts from lies on another cut of the crystal, so that change includes rearranging the film from one cut to the other.", "r²SCAN+rVV10": 3.19, "one-shot HSE06": 4.78}, {"member": "1 × (HF taken up) on each face", "note": "It was cut through a plane of cations, which left at least one face grooved or stepped, with its outer plane only partly filled. Its layers here are equal groups of cations in order of their heights as cut, and one may span two planes. It lies on another cut of the crystal than the one that breaks the fewest bonds, on which it ended higher or left its phase. Like films may lie on either cut, and a difference between them can be mainly due to that. The bare film that its change counts from lies on another cut of the crystal, so that change includes rearranging the film from one cut to the other.", "r²SCAN+rVV10": 3.21, "one-shot HSE06": 4.8}], "agreement": {"margin": 0.05, "one-shot HSE06 against r²SCAN+rVV10": {"on_each_member's_sign": {"agree": 4, "disagree": 0}, "on_each_pair's_order": {"agree": 3, "disagree": 0, "too_close_to_tell": 3}, "mean_difference": 1.58, "mean_absolute_difference_as_percent_of_the_mean_size": 50.4, "mean_absolute_difference_in_changes_between_members_as_percent_of_their_mean_size": 5.6}}}, {"quantity": "the crystal's ionisation energy through the film's faces, as their mean, in eV", "methods_and_checks": [{"for": ["bare"], "about": "Single points, in VASP unless another code is named, on r²SCAN+rVV10 structures that the learned potential PET-MAD searched, at 0 K with static nuclei. One-shot HSE06 is HSE06's energy and levels on r²SCAN+rVV10's orbitals, without self-consistency. The crystals' ionisation energies in HSE06, one-shot or self-consistent, against 9 from photoemission on oxides and GaN: 7% off on average (our mark is 10%), and 3 are too large in size; the changes between them are 71% off (mark 50%), and 24 of 27 go the right way. This missed our marks. A search with twice the effort, from another seed, found a lower form, by over 0.02 J/m², in 0 of 40 bare films that keep their phase. The largest gain was 0.00 J/m², or 0% of their mean surface energy. The records give the forms so found, but a film with no such start may have missed as much. One-shot gaps are wider than self-consistent ones by 10% in TiO2, 32% in CeO2, and within 5% of them in our other compounds that had both."}, {"for": ["1 × (H2O taken up) on each face", "3 × (H2O taken up) on each face", "1 × (HF taken up) on each face"], "about": "Single points, in VASP unless another code is named, on r²SCAN+rVV10 structures that the learned potential PET-MAD searched, at 0 K with static nuclei. One-shot HSE06 is HSE06's energy and levels on r²SCAN+rVV10's orbitals, without self-consistency. The crystals' ionisation energies in HSE06, one-shot or self-consistent, against 9 from photoemission on oxides and GaN: 7% off on average (our mark is 10%), and 3 are too large in size; the changes between them are 71% off (mark 50%), and 24 of 27 go the right way. This missed our marks. A search with twice the effort, from another seed, found a lower form, by over 0.02 J/m², in 3 of 34 films with an ending or moved ions that keep their phase. The largest gain was 0.09 J/m², or 8% of their mean surface energy. The records give the forms so found, but a film with no such start may have missed as much. With hydrogen on the faces, the levels depend on which of several nearly tied arrangements is lowest. In 33 of our first 94 watered films with several forms, those within 0.1 eV of each other differed by over 0.5 eV in the vacuum's step, and by up to 1.9 eV, or 30% of an ionisation energy. One-shot gaps are wider than self-consistent ones by 10% in TiO2, 32% in CeO2, and within 5% of them in our other compounds that had both."}], "members": [{"member": "bare", "r²SCAN+rVV10": 8.17, "one-shot HSE06": 8.83}, {"member": "1 × (H2O taken up) on each face", "note": "It was cut through a plane of cations, which left at least one face grooved or stepped, with its outer plane only partly filled. Its layers here are equal groups of cations in order of their heights as cut, and one may span two planes. It lies on another cut of the crystal than the one that breaks the fewest bonds, on which it ended higher or left its phase. Like films may lie on either cut, and a difference between them can be mainly due to that. The bare film that its change counts from lies on another cut of the crystal, so that change includes rearranging the film from one cut to the other.", "r²SCAN+rVV10": 6.97, "one-shot HSE06": 7.63}, {"member": "3 × (H2O taken up) on each face", "note": "It was cut through a plane of cations, which left at least one face grooved or stepped, with its outer plane only partly filled. Its layers here are equal groups of cations in order of their heights as cut, and one may span two planes. It lies on another cut of the crystal than the one that breaks the fewest bonds, on which it ended higher or left its phase. Like films may lie on either cut, and a difference between them can be mainly due to that. The bare film that its change counts from lies on another cut of the crystal, so that change includes rearranging the film from one cut to the other.", "r²SCAN+rVV10": 6.33, "one-shot HSE06": 6.99}, {"member": "1 × (HF taken up) on each face", "note": "It was cut through a plane of cations, which left at least one face grooved or stepped, with its outer plane only partly filled. Its layers here are equal groups of cations in order of their heights as cut, and one may span two planes. It lies on another cut of the crystal than the one that breaks the fewest bonds, on which it ended higher or left its phase. Like films may lie on either cut, and a difference between them can be mainly due to that. The bare film that its change counts from lies on another cut of the crystal, so that change includes rearranging the film from one cut to the other.", "r²SCAN+rVV10": 8.66, "one-shot HSE06": 9.33}], "agreement": {"margin": 0.05, "one-shot HSE06 against r²SCAN+rVV10": {"on_each_member's_sign": {"agree": 4, "disagree": 0}, "on_each_pair's_order": {"agree": 6, "disagree": 0}, "mean_difference": 0.663, "mean_absolute_difference_as_percent_of_the_mean_size": 8.8, "mean_absolute_difference_in_changes_between_members_as_percent_of_their_mean_size": 0.4}}}, {"quantity": "the mean surface stress, in N/m", "methods_and_checks": [{"for": ["bare"], "about": "Single points, in VASP unless another code is named, on r²SCAN+rVV10 structures that the learned potential PET-MAD searched, at 0 K with static nuclei. One-shot HSE06 is HSE06's energy and levels on r²SCAN+rVV10's orbitals, without self-consistency. It hasn't been checked against measurements. A search with twice the effort, from another seed, found a lower form, by over 0.02 J/m², in 0 of 40 bare films that keep their phase. The largest gain was 0.00 J/m², or 0% of their mean surface energy. The records give the forms so found, but a film with no such start may have missed as much."}, {"for": ["1 × (H2O taken up) on each face", "3 × (H2O taken up) on each face", "1 × (HF taken up) on each face"], "about": "Single points, in VASP unless another code is named, on r²SCAN+rVV10 structures that the learned potential PET-MAD searched, at 0 K with static nuclei. One-shot HSE06 is HSE06's energy and levels on r²SCAN+rVV10's orbitals, without self-consistency. It hasn't been checked against measurements. A search with twice the effort, from another seed, found a lower form, by over 0.02 J/m², in 3 of 34 films with an ending or moved ions that keep their phase. The largest gain was 0.09 J/m², or 8% of their mean surface energy. The records give the forms so found, but a film with no such start may have missed as much."}], "members": [{"member": "bare", "r²SCAN+rVV10": -3.56}, {"member": "1 × (H2O taken up) on each face", "note": "It was cut through a plane of cations, which left at least one face grooved or stepped, with its outer plane only partly filled. Its layers here are equal groups of cations in order of their heights as cut, and one may span two planes. It lies on another cut of the crystal than the one that breaks the fewest bonds, on which it ended higher or left its phase. Like films may lie on either cut, and a difference between them can be mainly due to that. The bare film that its change counts from lies on another cut of the crystal, so that change includes rearranging the film from one cut to the other.", "r²SCAN+rVV10": -1.91}, {"member": "3 × (H2O taken up) on each face", "note": "It was cut through a plane of cations, which left at least one face grooved or stepped, with its outer plane only partly filled. Its layers here are equal groups of cations in order of their heights as cut, and one may span two planes. It lies on another cut of the crystal than the one that breaks the fewest bonds, on which it ended higher or left its phase. Like films may lie on either cut, and a difference between them can be mainly due to that. The bare film that its change counts from lies on another cut of the crystal, so that change includes rearranging the film from one cut to the other.", "r²SCAN+rVV10": -0.43}, {"member": "1 × (HF taken up) on each face", "note": "It was cut through a plane of cations, which left at least one face grooved or stepped, with its outer plane only partly filled. Its layers here are equal groups of cations in order of their heights as cut, and one may span two planes. It lies on another cut of the crystal than the one that breaks the fewest bonds, on which it ended higher or left its phase. Like films may lie on either cut, and a difference between them can be mainly due to that. The bare film that its change counts from lies on another cut of the crystal, so that change includes rearranging the film from one cut to the other.", "r²SCAN+rVV10": -1.87}]}, {"quantity": "the mean surface energy of its two faces, against free H2O at 0 K, in J/m²", "methods_and_checks": ["Single points, in VASP unless another code is named, on r²SCAN+rVV10 structures that the learned potential PET-MAD searched, at 0 K with static nuclei. One-shot HSE06 is HSE06's energy and levels on r²SCAN+rVV10's orbitals, without self-consistency. r²SCAN+rVV10's adsorption energies of water, with no vibrations, against 10 heats measured on oxides' powders: 39% off on average (our mark is 25%), and 10 are too large in size; the changes between them are 59% off (mark 50%), and 26 of 33 go the right way. This missed our marks. r²SCAN+rVV10's adsorption energies of water and ammonia, with no vibrations, against 6 from thermal desorption off single faces of TiO2 and MgO: 24% off on average (our mark is 25%), and 5 are too large in size; the changes between them are 40% off (mark 50%), and 6 of 6 go the right way. This met our marks. r²SCAN+rVV10's surface energies with water, against 7 measured on powders: 62% off on average (our mark is 25%), and 0 are too large in size; the changes between them are 92% off (mark 50%), and 13 of 17 go the right way. This missed our marks. A search with twice the effort, from another seed, found a lower form, by over 0.02 J/m², in 3 of 34 films with an ending or moved ions that keep their phase. The largest gain was 0.09 J/m², or 8% of their mean surface energy. The records give the forms so found, but a film with no such start may have missed as much."], "members": [{"member": "1 × (H2O taken up) on each face", "note": "It was cut through a plane of cations, which left at least one face grooved or stepped, with its outer plane only partly filled. Its layers here are equal groups of cations in order of their heights as cut, and one may span two planes. It lies on another cut of the crystal than the one that breaks the fewest bonds, on which it ended higher or left its phase. Like films may lie on either cut, and a difference between them can be mainly due to that. The bare film that its change counts from lies on another cut of the crystal, so that change includes rearranging the film from one cut to the other.", "r²SCAN+rVV10": 0.581, "r²SCAN": 0.405, "PBEsol": 0.34, "LDA": 0.393, "one-shot HSE06": 0.282}, {"member": "3 × (H2O taken up) on each face", "note": "It was cut through a plane of cations, which left at least one face grooved or stepped, with its outer plane only partly filled. Its layers here are equal groups of cations in order of their heights as cut, and one may span two planes. It lies on another cut of the crystal than the one that breaks the fewest bonds, on which it ended higher or left its phase. Like films may lie on either cut, and a difference between them can be mainly due to that. The bare film that its change counts from lies on another cut of the crystal, so that change includes rearranging the film from one cut to the other.", "r²SCAN+rVV10": -0.639, "r²SCAN": -0.631, "PBEsol": -0.744, "LDA": -1.188, "one-shot HSE06": -0.474}], "agreement": {"margin": 0.02, "all methods": {"on_each_member's_sign": {"agree": 2, "disagree": 0}, "on_each_pair's_order": {"agree": 1, "disagree": 0}}, "r²SCAN against r²SCAN+rVV10": {"on_each_member's_sign": {"agree": 2, "disagree": 0}, "on_each_pair's_order": {"agree": 1, "disagree": 0}, "mean_difference": -0.084, "mean_absolute_difference_as_percent_of_the_mean_size": 15.1, "mean_absolute_difference_in_changes_between_members_as_percent_of_their_mean_size": 15.1}, "PBEsol against r²SCAN+rVV10": {"on_each_member's_sign": {"agree": 2, "disagree": 0}, "on_each_pair's_order": {"agree": 1, "disagree": 0}, "mean_difference": -0.173, "mean_absolute_difference_as_percent_of_the_mean_size": 28.4, "mean_absolute_difference_in_changes_between_members_as_percent_of_their_mean_size": 11.1}, "LDA against r²SCAN+rVV10": {"on_each_member's_sign": {"agree": 2, "disagree": 0}, "on_each_pair's_order": {"agree": 1, "disagree": 0}, "mean_difference": -0.368, "mean_absolute_difference_as_percent_of_the_mean_size": 60.4, "mean_absolute_difference_in_changes_between_members_as_percent_of_their_mean_size": 29.6}, "one-shot HSE06 against r²SCAN+rVV10": {"on_each_member's_sign": {"agree": 2, "disagree": 0}, "on_each_pair's_order": {"agree": 1, "disagree": 0}, "mean_difference": -0.067, "mean_absolute_difference_as_percent_of_the_mean_size": 38.0, "mean_absolute_difference_in_changes_between_members_as_percent_of_their_mean_size": 38.0}}}, {"quantity": "the film's energy over the compound's usual crystal, against free H2O at 0 K, in meV per cation", "methods_and_checks": ["Single points, in VASP unless another code is named, on r²SCAN+rVV10 structures that the learned potential PET-MAD searched, at 0 K with static nuclei. One-shot HSE06 is HSE06's energy and levels on r²SCAN+rVV10's orbitals, without self-consistency. r²SCAN+rVV10's adsorption energies of water, with no vibrations, against 10 heats measured on oxides' powders: 39% off on average (our mark is 25%), and 10 are too large in size; the changes between them are 59% off (mark 50%), and 26 of 33 go the right way. This missed our marks. r²SCAN+rVV10's adsorption energies of water and ammonia, with no vibrations, against 6 from thermal desorption off single faces of TiO2 and MgO: 24% off on average (our mark is 25%), and 5 are too large in size; the changes between them are 40% off (mark 50%), and 6 of 6 go the right way. This met our marks. r²SCAN+rVV10's surface energies with water, against 7 measured on powders: 62% off on average (our mark is 25%), and 0 are too large in size; the changes between them are 92% off (mark 50%), and 13 of 17 go the right way. This missed our marks. A search with twice the effort, from another seed, found a lower form, by over 0.02 J/m², in 3 of 34 films with an ending or moved ions that keep their phase. The largest gain was 0.09 J/m², or 8% of their mean surface energy. The records give the forms so found, but a film with no such start may have missed as much."], "members": [{"member": "1 × (H2O taken up) on each face", "note": "It was cut through a plane of cations, which left at least one face grooved or stepped, with its outer plane only partly filled. Its layers here are equal groups of cations in order of their heights as cut, and one may span two planes. It lies on another cut of the crystal than the one that breaks the fewest bonds, on which it ended higher or left its phase. Like films may lie on either cut, and a difference between them can be mainly due to that. The bare film that its change counts from lies on another cut of the crystal, so that change includes rearranging the film from one cut to the other.", "r²SCAN+rVV10": 135.6, "r²SCAN": 93.7, "PBEsol": 71.9, "LDA": 81.5, "one-shot HSE06": 70.0}, {"member": "3 × (H2O taken up) on each face", "note": "It was cut through a plane of cations, which left at least one face grooved or stepped, with its outer plane only partly filled. Its layers here are equal groups of cations in order of their heights as cut, and one may span two planes. It lies on another cut of the crystal than the one that breaks the fewest bonds, on which it ended higher or left its phase. Like films may lie on either cut, and a difference between them can be mainly due to that. The bare film that its change counts from lies on another cut of the crystal, so that change includes rearranging the film from one cut to the other.", "r²SCAN+rVV10": -205.0, "r²SCAN": -195.6, "PBEsol": -230.7, "LDA": -360.2, "one-shot HSE06": -141.0}], "agreement": {"margin": 3.0, "all methods": {"on_each_member's_sign": {"agree": 2, "disagree": 0}, "on_each_pair's_order": {"agree": 1, "disagree": 0}}, "r²SCAN against r²SCAN+rVV10": {"on_each_member's_sign": {"agree": 2, "disagree": 0}, "on_each_pair's_order": {"agree": 1, "disagree": 0}, "mean_difference": -16.2, "mean_absolute_difference_as_percent_of_the_mean_size": 15.1, "mean_absolute_difference_in_changes_between_members_as_percent_of_their_mean_size": 15.1}, "PBEsol against r²SCAN+rVV10": {"on_each_member's_sign": {"agree": 2, "disagree": 0}, "on_each_pair's_order": {"agree": 1, "disagree": 0}, "mean_difference": -44.7, "mean_absolute_difference_as_percent_of_the_mean_size": 26.2, "mean_absolute_difference_in_changes_between_members_as_percent_of_their_mean_size": 11.2}, "LDA against r²SCAN+rVV10": {"on_each_member's_sign": {"agree": 2, "disagree": 0}, "on_each_pair's_order": {"agree": 1, "disagree": 0}, "mean_difference": -105.0, "mean_absolute_difference_as_percent_of_the_mean_size": 61.5, "mean_absolute_difference_in_changes_between_members_as_percent_of_their_mean_size": 29.7}, "one-shot HSE06 against r²SCAN+rVV10": {"on_each_member's_sign": {"agree": 2, "disagree": 0}, "on_each_pair's_order": {"agree": 1, "disagree": 0}, "mean_difference": -0.8, "mean_absolute_difference_as_percent_of_the_mean_size": 38.1, "mean_absolute_difference_in_changes_between_members_as_percent_of_their_mean_size": 38.1}}}, {"quantity": "the energy of the change from the bare film, against free H2O at 0 K, in eV for each (H2O taken up)", "methods_and_checks": ["Single points, in VASP unless another code is named, on r²SCAN+rVV10 structures that the learned potential PET-MAD searched, at 0 K with static nuclei. One-shot HSE06 is HSE06's energy and levels on r²SCAN+rVV10's orbitals, without self-consistency. r²SCAN+rVV10's adsorption energies of water, with no vibrations, against 10 heats measured on oxides' powders: 39% off on average (our mark is 25%), and 10 are too large in size; the changes between them are 59% off (mark 50%), and 26 of 33 go the right way. This missed our marks. r²SCAN+rVV10's adsorption energies of water and ammonia, with no vibrations, against 6 from thermal desorption off single faces of TiO2 and MgO: 24% off on average (our mark is 25%), and 5 are too large in size; the changes between them are 40% off (mark 50%), and 6 of 6 go the right way. This met our marks. r²SCAN+rVV10's surface energies with water, against 7 measured on powders: 62% off on average (our mark is 25%), and 0 are too large in size; the changes between them are 92% off (mark 50%), and 13 of 17 go the right way. This missed our marks. A search with twice the effort, from another seed, found a lower form, by over 0.02 J/m², in 3 of 34 films with an ending or moved ions that keep their phase. The largest gain was 0.09 J/m², or 8% of their mean surface energy. The records give the forms so found, but a film with no such start may have missed as much."], "members": [{"member": "1 × (H2O taken up) on each face", "note": "It was cut through a plane of cations, which left at least one face grooved or stepped, with its outer plane only partly filled. Its layers here are equal groups of cations in order of their heights as cut, and one may span two planes. It lies on another cut of the crystal than the one that breaks the fewest bonds, on which it ended higher or left its phase. Like films may lie on either cut, and a difference between them can be mainly due to that. The bare film that its change counts from lies on another cut of the crystal, so that change includes rearranging the film from one cut to the other.", "r²SCAN+rVV10": -1.918, "r²SCAN": -1.798, "PBEsol": -1.608, "LDA": -1.875, "one-shot HSE06": -1.677}, {"member": "3 × (H2O taken up) on each face", "note": "It was cut through a plane of cations, which left at least one face grooved or stepped, with its outer plane only partly filled. Its layers here are equal groups of cations in order of their heights as cut, and one may span two planes. It lies on another cut of the crystal than the one that breaks the fewest bonds, on which it ended higher or left its phase. Like films may lie on either cut, and a difference between them can be mainly due to that. The bare film that its change counts from lies on another cut of the crystal, so that change includes rearranging the film from one cut to the other.", "r²SCAN+rVV10": -1.321, "r²SCAN": -1.178, "PBEsol": -1.141, "LDA": -1.508, "one-shot HSE06": -0.981}], "agreement": {"margin": 0.03, "all methods": {"on_each_member's_sign": {"agree": 2, "disagree": 0}, "on_each_pair's_order": {"agree": 1, "disagree": 0}}, "r²SCAN against r²SCAN+rVV10": {"on_each_member's_sign": {"agree": 2, "disagree": 0}, "on_each_pair's_order": {"agree": 1, "disagree": 0}, "mean_difference": 0.131, "mean_absolute_difference_as_percent_of_the_mean_size": 8.1, "mean_absolute_difference_in_changes_between_members_as_percent_of_their_mean_size": 3.9}, "PBEsol against r²SCAN+rVV10": {"on_each_member's_sign": {"agree": 2, "disagree": 0}, "on_each_pair's_order": {"agree": 1, "disagree": 0}, "mean_difference": 0.245, "mean_absolute_difference_as_percent_of_the_mean_size": 15.1, "mean_absolute_difference_in_changes_between_members_as_percent_of_their_mean_size": 21.8}, "LDA against r²SCAN+rVV10": {"on_each_member's_sign": {"agree": 2, "disagree": 0}, "on_each_pair's_order": {"agree": 1, "disagree": 0}, "mean_difference": -0.072, "mean_absolute_difference_as_percent_of_the_mean_size": 7.1, "mean_absolute_difference_in_changes_between_members_as_percent_of_their_mean_size": 38.5}, "one-shot HSE06 against r²SCAN+rVV10": {"on_each_member's_sign": {"agree": 2, "disagree": 0}, "on_each_pair's_order": {"agree": 1, "disagree": 0}, "mean_difference": 0.29, "mean_absolute_difference_as_percent_of_the_mean_size": 17.9, "mean_absolute_difference_in_changes_between_members_as_percent_of_their_mean_size": 16.6}}}]}